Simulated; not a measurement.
{"series": "Br, at the dangling bond that H123 leaves in a stack of SiO₂ on Si(110), and in stacks of the same bonding, by the channel's share of Ge", "what_changes": "the channel's share of Ge", "about": "These values are gathered from the members' own records, and the series may have further members that aren't given here. A pair of members is compared in the methods that have both. The methods disagree on it if two put it in opposite orders, each by more than any stated margin, and it's otherwise too close to tell if one is within that margin. Signs are counted likewise. A percentage is null where the mean size is within the margin. Agreement between methods doesn't show that they're right.", "quantities": [{"quantity": "the binding energy against the free atoms or radicals, in eV, with the Fermi level at mid-gap in the material that each member names", "methods_and_checks": [{"for": ["0%: a dangling bond on Si, backed by two O and one Si, with Si"], "about": "Plane-wave PAW DFT, with waves that fade out about a cutoff of 510 eV and end at 561, the one k-point (¼, ¼, ¼) and 0.01 eV of Gaussian smearing. The meta-GGA r²SCAN and the screened hybrid HSE06 each relaxed all the atoms, at a fixed lattice. The learned potential PET-MAD proposed the forms. Each defect is in its lowest held charge, and a group such as OH is whole unless a note says otherwise. A layer's band edges are calculated apart, in the same functional on a k-mesh, and lined up by the potential at its inner atoms. They are the bulk material's, and lack a thin layer's confinement, though a monolayer's are those of the lone sheet. A crystal's have r²SCAN's shift from spin–orbit coupling, which nothing else has, and a glass's lie in the tails of its bands. Against 10 measured activation energies of H₂'s reaction with dangling bonds and of the H's loss, with zero-point terms, HSE06 was 0.35 eV off on average (16% of their size). That missed our marks, but beat predicting no change between like cases. The others' mean misses were: HISS 0.36 eV (17%), r²SCAN 0.39 eV (18%). At the Si and Ge of a channel, its barriers counted from H₂ in the gas were on average 0.33 eV too low (21%), and its energies to free an H atom 0.48 eV too high (18%). Some of the measured barriers count from H₂ dissolved in the oxide, which could move that first error by 0.1 eV (6%) either way. Those are all in Si, SiGe, SiC or SiO₂, and no other material's, passivant's or step's energy was checked. r²SCAN's anharmonic X–H stretches were on average 2.6% from 12 measured ones, some of them on free surfaces. That failed our check, as it did no better between like cases than predicting no change. Against 10 measured levels of dangling bonds at Si and SiC under SiO₂, HSE06 was 0.58 eV off on average (28% of the gap). That failed our check, as it did no better between like cases than predicting no change. On Si its +1/0 levels were on average 0.31 eV too low (28%), and its 0/−1 levels 0.13 eV too high (12%). On SiC those of a C adatom over a second-layer C, which may not be the measured centre, were 2.01 eV too high (62%). Against 46 measured levels of main-group defects in bulk crystals, placed in the middle of such stacks' channels, HSE06 gave a value for 43, and was 0.13 eV off on average (7% of the gap). That missed our marks, but beat predicting no change between like cases. Against 24 measured levels of transition metals placed likewise, HSE06 was 0.18 eV off on average (13% of the gap). That passed our check. Against 9 measured levels in insulators, which are less surely assigned, HSE06 gave a value for 7, and was 0.54 eV off on average (8% of the insulator's calculated gap), mostly too low. That missed our marks, but beat predicting no change between like cases. Against 36 measured valence offsets at insulators, HSE06 was 0.73 eV off on average (36% of their size), mostly too low. That missed our marks, but beat predicting no change between like cases. HSE06's isotropic hyperfine couplings were a median of 22% from 9 measured ones. That missed our marks, but beat predicting no change between like cases. For SiO₂ on Si(110), the HSE06 barrier for holes from Si into amorphous SiO₂, as a mean over its interfaces, is 0.91 eV (20%) under the median of 4 laboratories' measurements. For SiO₂ on Si(110), the HSE06 barrier for electrons from the valence edge of Si into amorphous SiO₂, as a mean over its interfaces, is 0.33 eV (8%) under the median of 2 laboratories' measurements."}, {"for": ["25%: a dangling bond on Si, backed by two O and one Si, with Si₀.₇₅Ge₀.₂₅"], "about": "Plane-wave PAW DFT, with waves that fade out about a cutoff of 510 eV and end at 561, the one k-point (¼, ¼, ¼) and 0.01 eV of Gaussian smearing. The meta-GGA r²SCAN and the screened hybrid HSE06 each relaxed all the atoms, at a fixed lattice. The learned potential PET-MAD proposed the forms. Each defect is in its lowest held charge, and a group such as OH is whole unless a note says otherwise. A layer's band edges are calculated apart, in the same functional on a k-mesh, and lined up by the potential at its inner atoms. They are the bulk material's, and lack a thin layer's confinement, though a monolayer's are those of the lone sheet. A crystal's have r²SCAN's shift from spin–orbit coupling, which nothing else has, and a glass's lie in the tails of its bands. Against 10 measured activation energies of H₂'s reaction with dangling bonds and of the H's loss, with zero-point terms, HSE06 was 0.35 eV off on average (16% of their size). That missed our marks, but beat predicting no change between like cases. The others' mean misses were: HISS 0.36 eV (17%), r²SCAN 0.39 eV (18%). At the Si and Ge of a channel, its barriers counted from H₂ in the gas were on average 0.33 eV too low (21%), and its energies to free an H atom 0.48 eV too high (18%). Some of the measured barriers count from H₂ dissolved in the oxide, which could move that first error by 0.1 eV (6%) either way. Those are all in Si, SiGe, SiC or SiO₂, and no other material's, passivant's or step's energy was checked. r²SCAN's anharmonic X–H stretches were on average 2.6% from 12 measured ones, some of them on free surfaces. That failed our check, as it did no better between like cases than predicting no change. Against 10 measured levels of dangling bonds at Si and SiC under SiO₂, HSE06 was 0.58 eV off on average (28% of the gap). That failed our check, as it did no better between like cases than predicting no change. On Si its +1/0 levels were on average 0.31 eV too low (28%), and its 0/−1 levels 0.13 eV too high (12%). On SiC those of a C adatom over a second-layer C, which may not be the measured centre, were 2.01 eV too high (62%). Against 46 measured levels of main-group defects in bulk crystals, placed in the middle of such stacks' channels, HSE06 gave a value for 43, and was 0.13 eV off on average (7% of the gap). That missed our marks, but beat predicting no change between like cases. Against 24 measured levels of transition metals placed likewise, HSE06 was 0.18 eV off on average (13% of the gap). That passed our check. Against 9 measured levels in insulators, which are less surely assigned, HSE06 gave a value for 7, and was 0.54 eV off on average (8% of the insulator's calculated gap), mostly too low. That missed our marks, but beat predicting no change between like cases. Against 36 measured valence offsets at insulators, HSE06 was 0.73 eV off on average (36% of their size), mostly too low. That missed our marks, but beat predicting no change between like cases. HSE06's isotropic hyperfine couplings were a median of 22% from 9 measured ones. That missed our marks, but beat predicting no change between like cases."}], "members": [{"member": "0%: a dangling bond on Si, backed by two O and one Si, with Si", "note": "At mid-gap HSE06 has the charge +1 when bare, and 0 with the passivant. The stack was built round an H atom at this site, so a larger passivant may have less room than one that was there as the insulator grew.", "HSE06": 3.09, "HISS": 3.16, "r²SCAN": 3.34}, {"member": "25%: a dangling bond on Si, backed by two O and one Si, with Si₀.₇₅Ge₀.₂₅", "note": "The stack was built round an H atom at this site, so a larger passivant may have less room than one that was there as the insulator grew.", "HSE06": 3.14, "HISS": 3.23, "r²SCAN": 3.33}], "agreement": {"margin": 0.05, "all methods": {"on_each_member's_sign": {"agree": 2, "disagree": 0}, "on_each_pair's_order": {"agree": 0, "disagree": 0, "too_close_to_tell": 1}}, "HISS against HSE06": {"on_each_member's_sign": {"agree": 2, "disagree": 0}, "on_each_pair's_order": {"agree": 0, "disagree": 0, "too_close_to_tell": 1}, "mean_difference": 0.08, "mean_absolute_difference_as_percent_of_the_mean_size": 2.6, "mean_absolute_difference_in_changes_between_members_as_percent_of_their_mean_size": 40.0}, "r²SCAN against HSE06": {"on_each_member's_sign": {"agree": 2, "disagree": 0}, "on_each_pair's_order": {"agree": 0, "disagree": 0, "too_close_to_tell": 1}, "mean_difference": 0.22, "mean_absolute_difference_as_percent_of_the_mean_size": 7.1, "mean_absolute_difference_in_changes_between_members_as_percent_of_their_mean_size": 120.0}}}, {"quantity": "the energy that passivation takes up, in eV, with atoms exchanged with their elements and the Fermi level at mid-gap in the material that each member names", "methods_and_checks": [{"for": ["0%: a dangling bond on Si, backed by two O and one Si, with Si"], "about": "Plane-wave PAW DFT, with waves that fade out about a cutoff of 510 eV and end at 561, the one k-point (¼, ¼, ¼) and 0.01 eV of Gaussian smearing. The meta-GGA r²SCAN and the screened hybrid HSE06 each relaxed all the atoms, at a fixed lattice. The learned potential PET-MAD proposed the forms. Each defect is in its lowest held charge, and a group such as OH is whole unless a note says otherwise. A layer's band edges are calculated apart, in the same functional on a k-mesh, and lined up by the potential at its inner atoms. They are the bulk material's, and lack a thin layer's confinement, though a monolayer's are those of the lone sheet. A crystal's have r²SCAN's shift from spin–orbit coupling, which nothing else has, and a glass's lie in the tails of its bands. Against 10 measured activation energies of H₂'s reaction with dangling bonds and of the H's loss, with zero-point terms, HSE06 was 0.35 eV off on average (16% of their size). That missed our marks, but beat predicting no change between like cases. The others' mean misses were: HISS 0.36 eV (17%), r²SCAN 0.39 eV (18%). At the Si and Ge of a channel, its barriers counted from H₂ in the gas were on average 0.33 eV too low (21%), and its energies to free an H atom 0.48 eV too high (18%). Some of the measured barriers count from H₂ dissolved in the oxide, which could move that first error by 0.1 eV (6%) either way. Those are all in Si, SiGe, SiC or SiO₂, and no other material's, passivant's or step's energy was checked. r²SCAN's anharmonic X–H stretches were on average 2.6% from 12 measured ones, some of them on free surfaces. That failed our check, as it did no better between like cases than predicting no change. Against 10 measured levels of dangling bonds at Si and SiC under SiO₂, HSE06 was 0.58 eV off on average (28% of the gap). That failed our check, as it did no better between like cases than predicting no change. On Si its +1/0 levels were on average 0.31 eV too low (28%), and its 0/−1 levels 0.13 eV too high (12%). On SiC those of a C adatom over a second-layer C, which may not be the measured centre, were 2.01 eV too high (62%). Against 46 measured levels of main-group defects in bulk crystals, placed in the middle of such stacks' channels, HSE06 gave a value for 43, and was 0.13 eV off on average (7% of the gap). That missed our marks, but beat predicting no change between like cases. Against 24 measured levels of transition metals placed likewise, HSE06 was 0.18 eV off on average (13% of the gap). That passed our check. Against 9 measured levels in insulators, which are less surely assigned, HSE06 gave a value for 7, and was 0.54 eV off on average (8% of the insulator's calculated gap), mostly too low. That missed our marks, but beat predicting no change between like cases. Against 36 measured valence offsets at insulators, HSE06 was 0.73 eV off on average (36% of their size), mostly too low. That missed our marks, but beat predicting no change between like cases. HSE06's isotropic hyperfine couplings were a median of 22% from 9 measured ones. That missed our marks, but beat predicting no change between like cases. For SiO₂ on Si(110), the HSE06 barrier for holes from Si into amorphous SiO₂, as a mean over its interfaces, is 0.91 eV (20%) under the median of 4 laboratories' measurements. For SiO₂ on Si(110), the HSE06 barrier for electrons from the valence edge of Si into amorphous SiO₂, as a mean over its interfaces, is 0.33 eV (8%) under the median of 2 laboratories' measurements."}, {"for": ["25%: a dangling bond on Si, backed by two O and one Si, with Si₀.₇₅Ge₀.₂₅"], "about": "Plane-wave PAW DFT, with waves that fade out about a cutoff of 510 eV and end at 561, the one k-point (¼, ¼, ¼) and 0.01 eV of Gaussian smearing. The meta-GGA r²SCAN and the screened hybrid HSE06 each relaxed all the atoms, at a fixed lattice. The learned potential PET-MAD proposed the forms. Each defect is in its lowest held charge, and a group such as OH is whole unless a note says otherwise. A layer's band edges are calculated apart, in the same functional on a k-mesh, and lined up by the potential at its inner atoms. They are the bulk material's, and lack a thin layer's confinement, though a monolayer's are those of the lone sheet. A crystal's have r²SCAN's shift from spin–orbit coupling, which nothing else has, and a glass's lie in the tails of its bands. Against 10 measured activation energies of H₂'s reaction with dangling bonds and of the H's loss, with zero-point terms, HSE06 was 0.35 eV off on average (16% of their size). That missed our marks, but beat predicting no change between like cases. The others' mean misses were: HISS 0.36 eV (17%), r²SCAN 0.39 eV (18%). At the Si and Ge of a channel, its barriers counted from H₂ in the gas were on average 0.33 eV too low (21%), and its energies to free an H atom 0.48 eV too high (18%). Some of the measured barriers count from H₂ dissolved in the oxide, which could move that first error by 0.1 eV (6%) either way. Those are all in Si, SiGe, SiC or SiO₂, and no other material's, passivant's or step's energy was checked. r²SCAN's anharmonic X–H stretches were on average 2.6% from 12 measured ones, some of them on free surfaces. That failed our check, as it did no better between like cases than predicting no change. Against 10 measured levels of dangling bonds at Si and SiC under SiO₂, HSE06 was 0.58 eV off on average (28% of the gap). That failed our check, as it did no better between like cases than predicting no change. On Si its +1/0 levels were on average 0.31 eV too low (28%), and its 0/−1 levels 0.13 eV too high (12%). On SiC those of a C adatom over a second-layer C, which may not be the measured centre, were 2.01 eV too high (62%). Against 46 measured levels of main-group defects in bulk crystals, placed in the middle of such stacks' channels, HSE06 gave a value for 43, and was 0.13 eV off on average (7% of the gap). That missed our marks, but beat predicting no change between like cases. Against 24 measured levels of transition metals placed likewise, HSE06 was 0.18 eV off on average (13% of the gap). That passed our check. Against 9 measured levels in insulators, which are less surely assigned, HSE06 gave a value for 7, and was 0.54 eV off on average (8% of the insulator's calculated gap), mostly too low. That missed our marks, but beat predicting no change between like cases. Against 36 measured valence offsets at insulators, HSE06 was 0.73 eV off on average (36% of their size), mostly too low. That missed our marks, but beat predicting no change between like cases. HSE06's isotropic hyperfine couplings were a median of 22% from 9 measured ones. That missed our marks, but beat predicting no change between like cases."}], "members": [{"member": "0%: a dangling bond on Si, backed by two O and one Si, with Si", "note": "At mid-gap HSE06 has the charge +1 when bare, and 0 with the passivant. The stack was built round an H atom at this site, so a larger passivant may have less room than one that was there as the insulator grew.", "HSE06": -1.96, "HISS": -2.1, "r²SCAN": -2.19}, {"member": "25%: a dangling bond on Si, backed by two O and one Si, with Si₀.₇₅Ge₀.₂₅", "note": "The stack was built round an H atom at this site, so a larger passivant may have less room than one that was there as the insulator grew.", "HSE06": -2.0, "HISS": -2.16, "r²SCAN": -2.19}], "agreement": {"margin": 0.05, "all methods": {"on_each_member's_sign": {"agree": 2, "disagree": 0}, "on_each_pair's_order": {"agree": 0, "disagree": 0, "too_close_to_tell": 1}}, "HISS against HSE06": {"on_each_member's_sign": {"agree": 2, "disagree": 0}, "on_each_pair's_order": {"agree": 0, "disagree": 0, "too_close_to_tell": 1}, "mean_difference": -0.15, "mean_absolute_difference_as_percent_of_the_mean_size": 7.6, "mean_absolute_difference_in_changes_between_members_as_percent_of_their_mean_size": null}, "r²SCAN against HSE06": {"on_each_member's_sign": {"agree": 2, "disagree": 0}, "on_each_pair's_order": {"agree": 0, "disagree": 0, "too_close_to_tell": 1}, "mean_difference": -0.21, "mean_absolute_difference_as_percent_of_the_mean_size": 10.6, "mean_absolute_difference_in_changes_between_members_as_percent_of_their_mean_size": null}}}]}